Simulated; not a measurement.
{"formula": "Ba3Zn3(TeO6)(PO4)2", "space_group": "P321", "property": "Seebeck coefficient against doping and temperature", "of": {"carriers": "holes"}, "method": {"name": "Boltzmann equation at a constant relaxation time, on r²SCAN's bands with spin–orbit coupling", "program": "The DFT code and BoltzTraP2 26.3.1"}, "notes": ["BoltzTraP2 interpolated the bands from 47 k-points that symmetry leaves distinct, and misses further points near the edges by about 3 meV.", "Each mass is that of one parabolic band with as many holes and the same conductivity or Seebeck coefficient.", "The values without an axis are for grains of all orientations side by side.", "While one sign of carrier conducts, the coefficient depends on how the relaxation time changes with energy, and not on its length. The second set of values has scattering in proportion to the density of states, which in doped crystals missed measurements by more, nearly always falling short, and sometimes had the wrong sign.", "Doping only moves the Fermi level in the static crystal's bands, which is crude at 10²¹ per cm³. Phonon drag and polarons are left out, and whether the crystal can be so doped or so heated isn't calculated.", "The remaining notes are on the crystal's structure and ground state.", "The gap in r²SCAN is typically 20 to 30% too narrow, by our tests."], "caution": "Some of these results are doubtful; see the notes after them.", "values": {"net_doping_per_cm3": [1e+18, 1e+19, 1e+20, 1e+21], "seebeck_coefficient_microvolt_per_K": {"300 K": [697, 498, 300, 106], "600 K": [756, 557, 359, 162], "900 K": [792, 594, 396, 198]}, "seebeck_coefficient_with_scattering_by_density_of_states_microvolt_per_K": {"300 K": [676, 478, 279, 71], "600 K": [728, 529, 331, 132], "900 K": [768, 569, 371, 174]}, "seebeck_coefficient_by_axis_microvolt_per_K": {"a": {"300 K": [681, 483, 284, 91], "600 K": [736, 537, 339, 140], "900 K": [764, 566, 367, 166]}, "c": {"300 K": [702, 504, 305, 111], "600 K": [762, 563, 365, 169], "900 K": [800, 601, 403, 206]}}, "conductivity_over_relaxation_time_1e18_per_ohm_m_s": {"300 K": [0.0066, 0.066, 0.65, 5.7], "600 K": [0.0045, 0.045, 0.44, 3.8], "900 K": [0.0032, 0.032, 0.32, 2.9]}, "conductivity_over_relaxation_time_by_axis_1e18_per_ohm_m_s": {"a": {"300 K": [0.0026, 0.026, 0.26, 2.0], "600 K": [0.0016, 0.016, 0.15, 1.3], "900 K": [0.001, 0.01, 0.099, 0.84]}, "c": {"300 K": [0.014, 0.14, 1.4, 13], "600 K": [0.01, 0.1, 1.0, 9.0], "900 K": [0.0077, 0.077, 0.76, 6.9]}}, "fermi_level_below_the_valence_band_top_eV": {"300 K": [-0.16, -0.1, -0.04, 0.05], "600 K": [-0.36, -0.25, -0.12, 0.01], "900 K": [-0.59, -0.41, -0.23, -0.04]}, "conductivity_mass_in_electron_masses": {"300 K": [4.3, 4.3, 4.3, 5.0], "600 K": [6.3, 6.3, 6.4, 7.3], "900 K": [8.7, 8.7, 8.8, 9.8]}, "seebeck_mass_in_electron_masses": {"300 K": [4.8, 4.8, 4.7, 3.9], "600 K": [3.8, 3.8, 3.8, 3.4], "900 K": [3.4, 3.4, 3.4, 3.2]}, "highest_power_factor_over_relaxation_time_1e10_W_per_m_K2_s": {"300 K": 8.2, "600 K": 10, "900 K": 11}, "doping_at_that_power_factor_per_cm3": {"300 K": 4e+20, "600 K": 7e+20, "900 K": 1e+21}, "seebeck_coefficient_at_that_power_factor_microvolt_per_K": {"300 K": 178, "600 K": 192, "900 K": 198}, "gap_of_these_bands_eV": 3.74}, "structure": {"cell": {"a": 8.486, "c": 5.294}, "sites": [["Ba", "3e", 0.438, 0, 0], ["Zn", "3f", 0.7657, 0, 0.5], ["P", "2d", "1/3", "2/3", 0.535], ["Te", "1a", 0, 0, 0], ["O", "2d", "1/3", "2/3", 0.2463], ["O", "6g", 0.0982, 0.2164, 0.207], ["O", "6g", 0.1879, 0.7069, 0.645]], "relaxed_in": "r²SCAN", "starting_structure": "a measured one from the Crystallography Open Database"}, "ground_state": {"method": "r²SCAN", "program": "dft", "energy_above_hull_meV_per_atom": 0, "magnetic_order": "none"}, "notes_on_the_results": {"notes": ["The bands have a gap of 3.74 eV, against a gap of 3.74 eV without spin–orbit coupling.", "Within 0.3 eV of their top, the valence bands have maxima at H (one valley), at Γ (one valley, shared by 2 bands, 0.09 eV lower), at a point near k = (0.33, 0.33, 0.25) (4 valleys, 0.22 eV lower) and at a point near k = (0.17, 0, 0.22) (2 valleys, 0.28 eV lower). Here k is in the reciprocal axes of the conventional cell. Valleys with a barrier of under 15 meV between them count as one.", "The highest power factor is sought among the dopings of 10¹⁷ to 10²¹ per cm³ that give the coefficient the carriers' own sign, and leave the Fermi level within 0.5 eV of the gap. At 900 K it is still rising at one of those limits."], "on_the_method": {"known_error": "In our only tests with gaps over 1 eV in r²SCAN, on three oxides and TiCoSb, whose gaps reach 2.2 eV, it fell short of all 14 measured coefficients, typically by a third."}}, "run_times": {"this_property": ["r²SCAN+SOC single point with band energies, 3 runs (23 atoms, 36 k-points): from 27 s (bands at 3 k-points) to 3.3 min (bands at 60 k-points) on 16 vCPUs, summing to 4.5 min.", "BoltzTraP2, band interpolation and Boltzmann transport (23 atoms, 26 bands, 47 irreducible k-points): 5 s on 4 vCPUs (AMD EPYC).", "BoltzTraP2, band interpolation and search for valleys (23 atoms, 26 bands, 47 irreducible k-points): 2 s on 4 vCPUs (AMD EPYC).", "Together these used 73 vCPU-minutes."]}}